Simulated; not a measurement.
{"formula": "BaAgAmSe3", "space_group": "Cmcm", "property": "magnetic ground state among collinear orders", "method": {"name": "r²SCAN+rVV10", "program": "dft", "known_error": "On compounds of Ce, Yb and the actinides in our tests, it told rightly whether a magnet has a net moment or is an antiferromagnet in 29 of 41, and gave moments to 30 of 43 that have no magnetic order."}, "notes": ["The moments are spins alone, and a site's is that within a sphere whose radius is about 0.4 of its atom's shortest bond.", "A label such as Se1 counts that element's sites, in the structure's order.", "The values with spin–orbit coupling rest on a further run, with no atom moved and the spins started along c. All the others leave it out.", "The polarisation is averaged over about 0.1 eV.", "Nearly all the compounds of Am from which the hull is built are copies of like elements' compounds, so a missing competing phase is likelier than usual.", "A partly filled 5f shell has several states in r²SCAN, and a calculation can end in one that is up to 0.1 eV per atom above the lowest, with another gap and another ranking of the magnetic orders. In our tests against measurement, r²SCAN bound trivalent americium too weakly, by about 0.8 eV for each Am atom, and tetravalent by 0.4. So it can make americium divalent where it really isn't.", "The moments on americium are the spins alone, without the orbital moment. In trivalent americium, the usual kind, the orbital moment cancels the spin, so americium may really have no moment.", "r²SCAN+rVV10 can give a metal moments that are too large, or that the real one lacks, and can choose the wrong order."], "caution": "Some of these results are doubtful; see the notes after them.", "structure": {"cell": {"a": 4.32, "b": 14.1, "c": 10.77}, "sites": [["Ag", "4c", 0, 0.4701, 0.25], ["Ba", "4c", 0, 0.7499, 0.25], ["Am", "4a", 0, 0, 0], ["Se", "4c", 0, 0.08, 0.25], ["Se", "8f", 0, 0.3616, 0.0523]], "relaxed_in": "r²SCAN+rVV10", "starting_structure": "a guess, made by putting other elements into another crystal's structure, with its cell estimated from like compounds, by learned potentials and a fit to DFT's volumes"}, "values": {"magnetic_order": "ferromagnetic", "kind_of_order_is_decided_in_this_method": true, "net_moment_μB_per_formula_unit": 6.0, "magnetisation_T": 0.43, "site_moments_μB": {"Am": 6.04, "Se1": -0.08, "Se2": -0.09}, "spin_polarisation_at_fermi_level_percent": 100, "whole_band_gap_of_the_insulating_spin_eV": 2.27, "with_spin_orbit": {"sizes_of_spin_moments_μB": {"Am": 5.81}, "net_spin_moment_μB_per_formula_unit": 5.86}, "without_it_on_the_same_k_points": {"sizes_of_spin_moments_μB": {"Am": 6.03}, "net_spin_moment_μB_per_formula_unit": 6.0}, "list_of_orders": [{"order": "parallel spins", "energy_meV_per_magnetic_atom": 0}, {"order": "spins opposed in none of the Am–Am pairs at 4.32 Å, none at 5.38 Å and all at 7.37 Å", "energy_meV_per_magnetic_atom": 6.6}, {"order": "spins opposed in none of the Am–Am pairs at 4.32 Å, half at 5.38 Å and none at 7.37 Å", "energy_meV_per_magnetic_atom": 15.4}, {"order": "spins opposed in none of the Am–Am pairs at 4.32 Å, half at 5.38 Å and all at 7.37 Å", "energy_meV_per_magnetic_atom": 22}, {"order": "spins opposed in all of the Am–Am pairs at 4.32 Å, none at 5.38 Å and half at 7.37 Å", "energy_meV_per_magnetic_atom": 49}]}, "ground_state": {"method": "r²SCAN+rVV10", "program": "dft", "energy_above_hull_meV_per_atom": 0}, "notes_on_the_results": {"notes": ["By their coarse meshes of k-points, the list's energies can be several meV off.", "This is the lowest state found from nine collinear starts. The list's distances and energies, per Am, are from rougher runs with fewer k-points, on the structure relaxed from parallel spins. With the full k-points, and relaxed only where that promised a gain, the best other state lies 6.4 meV per Am higher. The list leaves out further states, from +43 up.", "It is a half-metal, with its gap in the minority spin. r²SCAN puts the filled 5f levels of americium too high and the empty ones too low, which can close a gap, and then makes its magnetic order and spin polarisation unreliable."]}}